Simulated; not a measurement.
{"case": "H as an interstitial at the interface of SiO₂ on Si(110), abrupt model", "method": "The results below are calculated by density functional theory, and not measured. Each follows the name of its functional. The learned potential PET-MAD relaxed 333 starting structures. From its lowest, the roomiest holes and displacements of the best, r²SCAN in our DFT code (PAW, 500 eV, Gaussian smearing of 0.1 eV) relaxed 40 to 0.02 eV/Å on a shifted 3×3 k-mesh, and gave the listed sites' values on 6×5. The slab has a dipole correction. Its two ends are held, at the distance that PET-MAD's relaxation or else the clean cell gave, unless r²SCAN's stress across it was over 0.3 GPa and so reset that. HSE06, also in our DFT code, ran on the whole cell at r²SCAN's structures. Its value is its difference from r²SCAN on 3×3, added to r²SCAN's. Taking that on 2×2 instead moves the energies and shifts that are given by up to 0.05 eV. For the lower density, only each region's lowest site, and any undistorted rival of a distorted one, were relaxed again by r²SCAN in a wider cell, with spin where they had it and values on 3×3. The meshes leave a change of under about 0.03 eV between the densities unresolved. A site has spin only where a moment is given, but HSE06 also allows it on the others that have no wide gap. Nothing has spin–orbit coupling.", "check_against_measurements": "This method failed its check against measurements: at Si/SiO₂, r²SCAN missed six segregation energies from silicon's interior by 0.46 eV (root mean square), binding all five donors and acceptors 0.4 to 0.5 eV too weakly, and HSE06 did no better. Four energies that involve the oxide's interior put the dopant 2.5 to 4.6 eV too high there, and five potential steps missed measured changes in the band offset, mostly at unknown densities of dopant, by 1.06 eV, against 0.64 eV for guessing no change. No measurement tested the offsets themselves, which site is lowest, or any interface but SiO₂ on Si and on SiC.", "numerical_checks": "In 13 cases at insulators, r²SCAN single points in VASP came within 0.06 eV of our DFT code's for one segregation energy each and any shift, and a finer k-mesh moved those by up to 0.03 eV. A longer search found one lower site for that energy, of N by 0.18 eV, and a form of Se in Si that only a dense sheet can take.", "limits": "This is one ordered interface at 0 K, with one dopant atom in each cell. It has no steps, dislocations, vacancies, clusters or second phases, which can dominate a real sample, and nothing tests whether so much of the dopant would dissolve.", "interface": "Calculated figures here are r²SCAN's, unless another method is named. The slab has 30 Å of Si(110), at r²SCAN's lattice constant (a = 5.444 Å), under 16 Å of SiO₂. The oxide is one small network of SiO₄ tetrahedra, of about 2.2 g/cm³ on average, which stands in for the glass but repeats with the cell. The middle of its widest cage is about 2.9 Å from the nearest atom. No bond dangles, and hydrogen closes both outer faces. The cell has six Si atoms that bond both to O and to the semiconductor, with which they are counted. They lie in one plane, and each has one O neighbour. It is from 176 networks that were annealed by switching bonds under a model of springs. Of the denser ones with this bonding, the learned potential PET-MAD picked and annealed four of low energy, and r²SCAN's energies chose among those. A real interface has many local structures, and this is only one. It was relaxed in r²SCAN with its top free, and its outer atoms at both ends are held from then on. Two dozen coolings of 3 ps with PET-MAD, which began at 700 to 1900 K, all returned to it.", "definitions": "The segregation energy is that of the cell with H on the lowest site found at the interface, less that with it on the lowest found in one side's interior, both as an interstitial. It is negative where the dopant prefers the interface, which reaches from about 3.6 Å under the boundary to 3.0 Å over it. The boundary is the height at which Si, below, meets SiO₂. The energies in sites count from that lowest site at the interface. Every cell is neutral and has one dopant, so in an interior too the dopants form a sheet. Its carriers can pass to the other side, 1 to 2 nm away, so that reference isn't a bulk crystal's at a set Fermi level. The shift, or potential step, is the rise that the dopant gives to the bands of SiO₂ against those of Si, from the electrostatic potential at each side's deep atoms. H was also tried in place of O or Si, with DFT only where the potential put that near the lowest. Sites that replace different atoms are compared at the chemical potentials that the crystals Si and SiO₂ set, which is the oxygen-poor limit, with silica or germania in the quartz form.", "warnings": ["Some of these results are doubtful; see the notes after them."], "dopant_density_in_1e14_per_cm2": 1.59, "segregation_energy_eV": {"from the interior of Si": {"r2SCAN": -0.22, "HSE06": -0.23}, "from the interior of SiO₂": {"r2SCAN": null, "HSE06": null}}, "potential_step_eV": {"r2SCAN": -0.37, "HSE06": -0.29}, "lowest_site_at_the_interface": {"relaxed_in": "r2SCAN", "place": "the interface", "sort": "as an interstitial", "height_over_the_boundary_A": -1.7, "neighbours": "2 Si at 1.61 to 1.79 Å", "moment_muB": {"r2SCAN": 0.9}}, "partition_energy_eV": {"inside SiO₂ less inside Si": {"r2SCAN": null, "HSE06": null}}, "at_a_lower_density_in_r2SCAN": {"dopant_density_in_1e14_per_cm2": 0.8, "segregation_energy_eV": {"from the interior of Si": -0.28, "from the interior of SiO₂": null}, "potential_step_eV": -0.17, "neighbours_at_the_interface": "2 Si at 1.59 to 1.81 Å"}, "over_all_sorts_of_site_in_r2SCAN": {"lowest_sort": {"at the interface": "in place of O", "inside Si": "as an interstitial"}, "segregation_energy_eV": {"from the interior of Si": -1.45}, "potential_step_eV": -0.08}, "sites": [{"relaxed_in": "r2SCAN", "place": "the interior of Si", "sort": "as an interstitial", "height_over_the_boundary_A": -14.1, "neighbours": "2 Si at 1.61 Å", "counts_as_the_interface": false, "energy_eV": {"r2SCAN": 0.28}}, {"relaxed_in": "r2SCAN", "place": "the interior of Si", "sort": "as an interstitial", "height_over_the_boundary_A": -13.2, "neighbours": "2 Si at 1.62 to 1.63 Å", "counts_as_the_interface": false, "energy_eV": {"r2SCAN": 0.22, "HSE06": 0.23}}, {"relaxed_in": "r2SCAN", "place": "the interface", "sort": "as an interstitial", "height_over_the_boundary_A": -1.7, "neighbours": "2 Si at 1.61 to 1.79 Å", "moment_muB": {"r2SCAN": 0.9}, "counts_as_the_interface": true, "energy_eV": {"r2SCAN": 0.0, "HSE06": 0.0}, "potential_step_eV": {"r2SCAN": -0.37, "HSE06": -0.29}}, {"relaxed_in": "r2SCAN", "place": "the interface", "sort": "as an interstitial", "height_over_the_boundary_A": -0.6, "neighbours": "2 Si at 1.62 to 1.64 Å", "counts_as_the_interface": true, "energy_eV": {"r2SCAN": 0.09}, "potential_step_eV": {"r2SCAN": -0.69}}, {"relaxed_in": "r2SCAN", "place": "the interface", "sort": "as an interstitial", "height_over_the_boundary_A": -0.4, "neighbours": "2 Si at 1.63 to 1.64 Å", "counts_as_the_interface": true, "energy_eV": {"r2SCAN": 0.08}, "potential_step_eV": {"r2SCAN": -0.7}}, {"relaxed_in": "r2SCAN", "place": "the interface", "sort": "as an interstitial", "height_over_the_boundary_A": 0.8, "neighbours": "1 Si at 1.56 Å", "moment_muB": {"r2SCAN": 1.0}, "counts_as_the_interface": true, "energy_eV": {"r2SCAN": 0.08, "HSE06": 0.07}, "potential_step_eV": {"r2SCAN": 0.02, "HSE06": 0.01}}, {"relaxed_in": "r2SCAN", "place": "the interface", "sort": "in place of O", "height_over_the_boundary_A": 1.7, "neighbours": "1 Si at 1.47 Å", "replaces_atom": 171, "moved_off_that_site_A": 0.9, "moment_muB": {"r2SCAN": 1.0}, "counts_as_the_interface": true, "energy_eV": {"r2SCAN": -1.22, "HSE06": -1.37}, "potential_step_eV": {"r2SCAN": -0.08, "HSE06": -0.09}}, {"relaxed_in": "r2SCAN", "place": "the interior of SiO₂", "sort": "as an interstitial", "height_over_the_boundary_A": 6.9, "neighbours": "none within bonding distance", "moment_muB": {"r2SCAN": 1.0}, "counts_as_the_interface": false, "energy_eV": {"r2SCAN": 0.89}}, {"relaxed_in": "r2SCAN", "place": "the interior of SiO₂", "sort": "in place of O", "height_over_the_boundary_A": 7.2, "neighbours": "1 Si at 1.46 Å", "replaces_atom": 151, "moved_off_that_site_A": 0.5, "moment_muB": {"r2SCAN": 1.0}, "counts_as_the_interface": false, "energy_eV": {"r2SCAN": 0.83}}, {"relaxed_in": "r2SCAN", "place": "the interior of SiO₂", "sort": "in place of O", "height_over_the_boundary_A": 7.7, "neighbours": "1 Si at 1.46 Å", "replaces_atom": 167, "moved_off_that_site_A": 0.8, "moment_muB": {"r2SCAN": 1.0}, "counts_as_the_interface": false, "energy_eV": {"r2SCAN": 0.81}}, {"relaxed_in": "r2SCAN", "place": "the interior of SiO₂", "sort": "as an interstitial", "height_over_the_boundary_A": 10.0, "neighbours": "none within bonding distance", "moment_muB": {"r2SCAN": 1.0}, "counts_as_the_interface": false, "energy_eV": {"r2SCAN": 0.87, "HSE06": 0.78}}], "change_in_an_electrons_potential_energy": {"about": "In r²SCAN, with the dopant on that lowest site: the median over the other atoms in slices of 4 Å, against the deep atoms of Si.", "height_over_the_boundary_A": [-30, -27, -23, -18, -13, -9, -5, -2, 2, 6, 10, 14, 16], "eV": [0.01, 0.01, 0.0, 0.0, -0.02, -0.05, -0.1, -0.27, -0.33, -0.37, -0.37, -0.37, -0.37]}, "why_null": ["For r²SCAN's segregation energy from SiO₂, HSE06's segregation energy from SiO₂, r²SCAN's partition energy, HSE06's partition energy and the lower density's energy from SiO₂: such values for the interior of SiO₂ missed measurements by 2.5 eV or more, so the calculated energies in the oxide are given only in sites."], "structures": {"about": "Cartesian positions in Å, both relaxed in r²SCAN. The doped one has the lowest site at the interface, and began from PET-MAD's relaxed structure. Atoms count from 1.", "cell": [[6.668, 0.0, 0.0], [0.0, 9.4299, 0.0], [0.0, 0.0, 60.9829]], "boundary_z": 37.24, "held_atoms": [91, 92, 93, 94, 95, 96, 97, 98, 99, 100, 101, 102, 104, 106, 117, 118, 125, 126, 127, 128, 137, 143, 154, 155, 166], "clean": ["Si 4.571 6.279 36.645", "Si 4.229 8.581 36.469", "Si 6.435 0.035 36.541", "Si 2.240 3.144 36.678", "Si 2.342 5.548 36.614", "Si 6.650 2.376 36.576", "Si 3.304 2.419 34.663", "Si 5.580 3.126 34.613", "Si 3.209 0.052 34.579", "Si 1.186 6.282 34.656", "Si 5.652 5.469 34.716", "Si 0.985 8.660 34.629", "Si 2.216 3.166 32.716", "Si 4.475 6.299 32.797", "Si 4.385 8.659 32.703", "Si 2.254 5.518 32.715", "Si 6.608 0.000 32.681", "Si 0.001 2.353 32.690", "Si 5.564 5.518 30.839", "Si 5.549 3.158 30.787", "Si 1.079 8.649 30.774", "Si 1.122 6.297 30.797", "Si 3.300 0.005 30.772", "Si 3.328 2.365 30.798", "Si 4.448 6.295 28.897", "Si 4.425 8.651 28.858", "Si 6.644 0.012 28.855", "Si 2.217 3.151 28.871", "Si 2.225 5.507 28.873", "Si 6.659 2.371 28.864", "Si 3.327 2.365 26.945", "Si 5.549 3.153 26.941", "Si 3.319 0.007 26.935", "Si 1.109 6.295 26.949", "Si 5.553 5.510 26.962", "Si 1.097 8.653 26.938", "Si 2.216 3.151 25.020", "Si 4.441 6.294 25.031", "Si 4.435 8.651 25.015", "Si 2.218 5.509 25.023", "Si 6.657 0.008 25.014", "Si 6.661 2.366 25.018", "Si 5.551 5.508 23.102", "Si 5.550 3.151 23.094", "Si 1.103 8.651 23.092", "Si 1.106 6.293 23.097", "Si 3.326 0.007 23.091", "Si 3.328 2.364 23.095", "Si 4.440 6.293 21.175", "Si 4.439 8.650 21.168", "Si 6.661 0.006 21.167", "Si 2.217 3.149 21.170", "Si 2.217 5.507 21.172", "Si 6.662 2.364 21.169", "Si 3.329 2.363 19.245", "Si 5.552 3.149 19.244", "Si 3.329 0.005 19.243", "Si 1.107 6.292 19.246", "Si 5.552 5.506 19.248", "Si 1.106 8.649 19.244", "Si 2.219 3.148 17.320", "Si 4.442 6.291 17.322", "Si 4.441 8.648 17.319", "Si 2.219 5.505 17.321", "Si 6.664 0.004 17.319", "Si 6.664 2.362 17.320", "Si 5.553 5.504 15.397", "Si 5.554 3.147 15.395", "Si 1.108 8.648 15.395", "Si 1.108 6.290 15.396", "Si 3.331 0.003 15.394", "Si 3.331 2.361 15.396", "Si 4.443 6.289 13.471", "Si 4.443 8.647 13.470", "Si 6.666 0.003 13.470", "Si 2.220 3.146 13.470", "Si 2.220 5.503 13.471", "Si 6.666 2.360 13.471", "Si 3.333 2.359 11.547", "Si 5.555 3.145 11.547", "Si 3.332 0.002 11.546", "Si 1.109 6.289 11.547", "Si 5.555 5.502 11.547", "Si 1.110 8.646 11.547", "Si 2.221 3.145 9.626", "Si 4.443 6.288 9.626", "Si 4.446 8.644 9.626", "Si 2.223 5.501 9.627", "Si 6.666 0.002 9.626", "Si 0.001 2.357 9.626", "Si 5.557 5.501 7.713", "Si 5.557 3.143 7.713", "Si 1.111 8.644 7.713", "Si 1.111 6.287 7.713", "Si 3.334 0.000 7.713", "Si 3.334 2.357 7.713", "H 4.857 5.996 6.500", "H 6.257 2.648 6.500", "H 0.411 9.139 6.500", "H 1.811 5.792 6.500", "H 4.034 8.935 6.500", "H 2.634 2.852 6.500", "Si 4.274 1.048 41.180", "Si 6.272 7.637 53.025", "Si 4.802 2.743 46.006", "Si 1.332 0.347 51.787", "Si 0.425 6.705 47.900", "Si 3.953 4.402 43.784", "Si 2.494 8.519 49.244", "Si 0.577 8.476 45.537", "Si 4.828 5.593 39.703", "Si 6.190 1.071 43.746", "Si 1.871 2.492 42.396", "Si 2.249 1.293 47.078", "Si 6.578 4.804 42.022", "Si 1.967 6.720 43.481", "Si 3.644 4.397 51.388", "Si 1.376 5.058 53.202", "Si 4.918 6.892 50.216", "Si 0.308 3.654 47.938", "Si 3.022 7.815 40.930", "Si 0.970 3.230 50.886", "Si 4.476 2.793 38.754", "Si 1.809 8.033 38.304", "H 2.606 0.671 52.447", "H 4.770 3.609 51.876", "H 1.354 4.396 54.510", "H 5.333 7.725 54.144", "O 3.150 8.764 37.726", "O 1.012 1.420 43.235", "O 1.479 2.662 47.446", "O 5.158 1.238 42.516", "O 6.112 6.730 49.164", "O 3.151 2.434 37.880", "O 2.795 1.695 41.339", "O 1.851 7.340 48.343", "O 2.905 5.140 52.645", "O 1.627 7.459 44.861", "O 4.143 4.142 39.559", "O 6.168 5.502 40.614", "O 6.495 7.634 46.705", "O 0.851 3.527 41.676", "O 5.483 7.236 51.678", "O 4.911 1.679 39.835", "O 5.569 3.108 47.370", "O 1.568 8.754 50.550", "O 3.301 5.856 43.693", "O 0.481 8.817 37.865", "O 3.603 1.708 46.306", "O 6.211 9.009 44.397", "O 5.806 2.084 44.934", "O 5.246 4.325 42.812", "O 2.604 0.478 48.426", "O 0.521 4.199 52.108", "O 0.326 9.074 52.838", "O 2.570 3.403 50.676", "O 1.343 0.333 46.149", "O 1.835 8.144 39.901", "O 2.863 3.289 43.377", "O 5.754 3.048 37.795", "O 0.614 5.165 47.426", "O 4.194 8.904 40.903", "O 3.713 6.426 40.514", "O 0.188 3.654 49.548", "O 2.327 7.825 42.374", "O 0.743 6.530 53.349", "O 4.311 4.130 45.334", "O 1.723 6.467 37.855", "O 0.627 1.699 51.241", "O 3.970 8.090 49.709", "O 5.160 6.146 38.209", "O 4.092 5.506 50.300", "O 0.724 5.819 42.975"], "doped": ["Si 4.512 6.311 36.687", "Si 4.021 8.602 36.551", "Si 6.061 0.168 36.923", "Si 2.232 3.104 36.684", "Si 2.297 5.507 36.616", "Si 6.596 2.433 36.710", "Si 3.297 2.389 34.658", "Si 5.578 3.093 34.666", "Si 3.296 0.029 34.524", "Si 1.196 6.180 34.618", "Si 5.622 5.461 34.753", "Si 1.207 8.495 34.340", "Si 2.237 3.104 32.687", "Si 4.484 6.249 32.793", "Si 4.456 8.606 32.674", "Si 2.269 5.446 32.681", "Si 6.664 -0.040 32.587", "Si 0.015 2.316 32.720", "Si 5.582 5.469 30.832", "Si 5.575 3.109 30.795", "Si 1.133 8.610 30.703", "Si 1.139 6.256 30.776", "Si 3.354 -0.049 30.746", "Si 3.359 2.304 30.777", "Si 4.471 6.247 28.884", "Si 4.468 8.603 28.830", "Si 6.684 -0.030 28.801", "Si 2.243 3.105 28.857", "Si 2.245 5.463 28.855", "Si 6.685 2.328 28.859", "Si 3.352 2.323 26.928", "Si 5.575 3.113 26.932", "Si 3.351 -0.035 26.912", "Si 1.132 6.253 26.928", "Si 5.576 5.468 26.945", "Si 1.131 8.611 26.891", "Si 2.240 3.113 25.003", "Si 4.463 6.257 25.013", "Si 4.462 8.614 24.990", "Si 2.240 5.470 25.002", "Si 6.684 -0.029 24.978", "Si 6.684 2.329 25.002", "Si 5.571 5.475 23.082", "Si 5.572 3.118 23.078", "Si 1.126 8.617 23.059", "Si 1.127 6.260 23.076", "Si 3.349 -0.027 23.068", "Si 3.349 2.331 23.075", "Si 4.459 6.263 21.155", "Si 4.459 8.621 21.144", "Si 6.681 -0.023 21.140", "Si 2.236 3.120 21.150", "Si 2.235 5.477 21.150", "Si 6.681 2.335 21.150", "Si 3.345 2.338 19.224", "Si 5.568 3.124 19.225", "Si 3.345 -0.020 19.221", "Si 1.123 6.267 19.225", "Si 5.567 5.481 19.227", "Si 1.122 8.624 19.217", "Si 2.232 3.127 17.300", "Si 4.455 6.270 17.301", "Si 4.454 8.627 17.296", "Si 2.232 5.484 17.299", "Si 6.677 -0.016 17.295", "Si 6.677 2.341 17.298", "Si 5.564 5.488 15.374", "Si 5.564 3.130 15.374", "Si 1.118 8.631 15.370", "Si 1.119 6.273 15.374", "Si 3.341 -0.013 15.372", "Si 3.341 2.344 15.373", "Si 4.451 6.277 13.450", "Si 4.450 8.634 13.447", "Si 6.674 -0.010 13.447", "Si 2.228 3.133 13.449", "Si 2.228 5.491 13.448", "Si 6.673 2.348 13.448", "Si 3.338 2.351 11.524", "Si 5.560 3.137 11.526", "Si 3.337 -0.006 11.525", "Si 1.114 6.280 11.526", "Si 5.561 5.494 11.525", "Si 1.115 8.637 11.523", "Si 2.223 3.141 9.605", "Si 4.446 6.284 9.605", "Si 4.448 8.640 9.603", "Si 2.225 5.497 9.603", "Si 6.668 -0.002 9.604", "Si 0.003 2.353 9.603", "Si 5.557 5.501 7.690", "Si 5.557 3.143 7.690", "Si 1.111 8.644 7.690", "Si 1.111 6.287 7.690", "Si 3.334 0.000 7.690", "Si 3.334 2.357 7.690", "H 4.857 5.996 6.477", "H 6.257 2.648 6.477", "H 0.411 9.139 6.477", "H 1.811 5.792 6.477", "H 4.034 8.935 6.477", "H 2.634 2.852 6.477", "Si 4.240 1.086 41.143", "Si 6.272 7.637 53.025", "Si 4.797 2.755 45.993", "Si 1.332 0.347 51.787", "Si 0.421 6.716 47.900", "Si 3.931 4.426 43.801", "Si 2.494 8.524 49.242", "Si 0.567 8.503 45.548", "Si 4.768 5.625 39.747", "Si 6.166 1.073 43.720", "Si 1.855 2.530 42.401", "Si 2.254 1.308 47.083", "Si 6.554 4.849 42.037", "Si 1.954 6.769 43.486", "Si 3.644 4.397 51.388", "Si 1.376 5.058 53.202", "Si 4.917 6.893 50.216", "Si 0.315 3.664 47.934", "Si 2.949 7.841 40.923", "Si 0.969 3.232 50.883", "Si 4.460 2.881 38.784", "Si 1.577 7.930 38.326", "H 2.606 0.671 52.447", "H 4.770 3.609 51.876", "H 1.354 4.396 54.510", "H 5.333 7.725 54.144", "O 2.809 8.754 37.663", "O 0.983 1.434 43.199", "O 1.503 2.685 47.457", "O 5.124 1.174 42.490", "O 6.112 6.735 49.166", "O 3.180 2.440 37.886", "O 2.781 1.770 41.320", "O 1.850 7.347 48.338", "O 2.905 5.140 52.645", "O 1.625 7.490 44.878", "O 4.040 4.191 39.611", "O 6.130 5.511 40.620", "O 6.488 7.655 46.713", "O 0.842 3.582 41.705", "O 5.483 7.236 51.678", "O 4.938 1.762 39.847", "O 5.591 3.101 47.347", "O 1.567 8.756 50.548", "O 3.266 5.873 43.696", "O 0.203 8.678 37.987", "O 3.608 1.712 46.307", "O 6.204 9.026 44.402", "O 5.772 2.109 44.885", "O 5.231 4.358 42.836", "O 2.608 0.483 48.426", "O 0.521 4.199 52.108", "O 0.326 9.074 52.838", "O 2.569 3.405 50.674", "O 1.326 0.365 46.156", "O 1.706 8.017 39.923", "O 2.850 3.296 43.405", "O 5.739 3.269 37.862", "O 0.608 5.177 47.423", "O 4.067 8.974 40.753", "O 3.693 6.459 40.601", "O 0.184 3.656 49.545", "O 2.334 7.899 42.405", "O 0.743 6.530 53.349", "O 4.294 4.153 45.351", "O 1.570 6.376 37.841", "O 0.628 1.699 51.239", "O 3.968 8.091 49.709", "O 5.071 6.193 38.259", "O 4.093 5.506 50.300", "O 0.696 5.897 42.962", "H 6.695 -0.289 35.515"]}, "notes_on_the_results": {"warnings": ["At the interface r²SCAN puts H 1.22 eV lower in place of O, so the main values aren't those of its lowest site.", "In r²SCAN a site at the interface is only 0.08 eV over the interface's lowest and gives a shift of −0.70 eV, so the shift hangs on which is taken.", "In r²SCAN a site at the interface is only 0.09 eV over the interface's lowest and gives a shift of −0.69 eV, so the shift hangs on which is taken.", "In r²SCAN a site at the interface is only 0.08 eV over the interface's lowest and gives a shift of +0.02 eV, so the shift hangs on which is taken.", "The doped cell has a partly filled band. So its step includes the band bending in Si by any carriers that balance the dopant's charge, and isn't a change in the band offset."]}, "run_times": ["r²SCAN relaxation in our DFT code, 51 runs (173 to 347 atoms): 79 to 2,922 s each on 16 vCPUs (AMD EPYC, Intel Xeon).", "search of the dopant's sites with the learned potential PET-MAD (173 atoms): 1,048 s on 16 vCPUs (AMD EPYC).", "run in our DFT code that needed a larger machine (174 atoms): 1,631 s on 16 vCPUs (AMD EPYC).", "r²SCAN relaxation in our DFT code, 3 runs (174 to 347 atoms): 328 to 1,027 s each on 32 vCPUs (AMD EPYC).", "r²SCAN single point in our DFT code, 23 runs (2 to 347 atoms): 4 to 468 s each on 16 vCPUs (AMD EPYC).", "r²SCAN single point in our DFT code, 9 runs (173 to 347 atoms): 251 to 525 s each on 32 vCPUs (AMD EPYC).", "HSE06 single point in our DFT code, 6 runs (173 to 174 atoms): 136 to 230 s each on 32 vCPUs (AMD EPYC).", "HSE06 single point in our DFT code, 5 runs (173 to 174 atoms): 191 to 582 s each on 60 vCPUs (AMD EPYC, Intel Xeon).", "HSE06 single point in our DFT code, 3 runs (2 to 173 atoms): 7 to 112 s each on 16 vCPUs (AMD EPYC).", "r²SCAN band edges of a bulk crystal in our DFT code, 2 runs (2 atoms): 4 to 5 s each on 16 vCPUs (AMD EPYC).", "HSE06 band edges of a bulk crystal in our DFT code (2 atoms): 6 s on 16 vCPUs (AMD EPYC)."]}